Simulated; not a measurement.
{"material": "amorphous B₀.₉Al₀.₁O₁.₅ on monolayer WS₂", "family": "amorphous insulators on monolayer channels", "design": {"channel": "WS2", "host": "B", "guest": "Al", "share": 0.1, "nitrogen": 0}, "what": "one cell of amorphous B₀.₉Al₀.₁O₁.₅", "formula": "Al5B47O78", "method": "Quenched from the melt with the learned potential PET-MAD, which also gave the vibrations, and relaxed with its cell in r²SCAN (our DFT code). The gap with vibrations is from one snapshot, so its difference from the gap at rest is noisy. A gap is at Γ. It passes over one filled level for every 20 anions, and up to as many empty ones that are spread over fewer than ten atoms. The optical permittivity is from r²SCAN in VASP.", "check_against_measurements": {"summary": "This method failed its check, against 20 barriers for holes by photoemission on MoS₂ and WS₂ of one or more layers. A change of insulator was 1.31 eV off (root mean square), where 0.5 was allowed and predicting no change gives 1.28. The values were 1.0 eV off, and the worst, one each of TiO₂ and ZnO, 2.5 eV. Three changes of channel on silica were 0.95 eV off, against 0.57. Six conduction edges by internal photoemission were from 0.4 eV too low to 1.4 eV too high. These figures are from before hydrogen was tethered to the anions in the melt. The channel's gap, which the barrier for electrons subtracts, is unchecked, as are the density, the permittivity and the bonds.", "properties": {}}, "caveats": ["By our own rule, a cell is partly crystallised if its cations' strongest Bragg peak is over half a perfect crystal's. Glassy ones have 0.15 to 0.4 of it, and some lie between.", "The hybrid's gaps of these glasses can miss those of real films by about 2 eV either way. Silica's is 9.9 eV against a measured 8.9 (Afanas'ev and Stesmans, 2000)."], "quench_ps": 13.8, "partly_crystallised": false, "density_g_cm3": 1.647, "optical_permittivity_zz": 2.012, "gap_ev": {"r2scan": 6.184, "hse06": 7.277, "dielectric_dependent_pbe0": 10.543, "dielectric_dependent_pbe0_with_vibrations": 10.025}, "cations": {"Al": {"anions_around": 4.0, "median_bond_angstrom": 1.721}, "B": {"anions_around": 3.0, "median_bond_angstrom": 1.365}}, "largest_force_left_ev_angstrom": 0.054, "structure_from_learned_potential": {"lattice_angstrom": [[12.295, 0.0, 0.0], [0.0, 12.295, 0.0], [0.0, 0.0, 12.295]], "sites_fractional": [["B", 0.3165, 0.0235, 0.3428], ["O", 0.1171, 0.9633, 0.6486], ["O", 0.3458, 0.4298, 0.8036], ["B", 0.177, 0.9207, 0.7294], ["B", 0.5031, 0.9517, 0.3822], ["B", 0.436, 0.424, 0.0984], ["O", 0.8603, 0.9273, 0.425], ["O", 0.1614, 0.4042, 0.2856], ["B", 0.9715, 0.7692, 0.2444], ["O", 0.8337, 0.7966, 0.6478], ["O", 0.6409, 0.1308, 0.3839], ["B", 0.4419, 0.4896, 0.8103], ["O", 0.7923, 0.5656, 0.9584], ["O", 0.3974, 0.6915, 0.9633], ["B", 0.1289, 0.064, 0.3594], ["O", 0.5253, 0.8957, 0.2889], ["O", 0.0493, 0.6291, 0.4984], ["O", 0.8605, 0.0625, 0.0808], ["B", 0.2635, 0.4352, 0.7307], ["O", 0.5241, 0.447, 0.3489], ["O", 0.0523, 0.7677, 0.9591], ["O", 0.8855, 0.8378, 0.2572], ["B", 0.4374, 0.6253, 0.0436], ["O", 0.2338, 0.2047, 0.1264], ["O", 0.765, 0.3236, 0.6391], ["B", 0.8194, 0.8888, 0.3278], ["O", 0.5101, 0.0542, 0.7128], ["B", 0.0506, 0.8044, 0.8541], ["O", 0.9691, 0.4806, 0.5997], ["O", 0.4945, 0.6767, 0.1253], ["B", 0.5215, 0.9933, 0.8061], ["O", 0.5792, 0.9679, 0.4631], ["B", 0.8466, 0.965, 0.0289], ["B", 0.3084, 0.2529, 0.0585], ["B", 0.3606, 0.8684, 0.7843], ["B", 0.0785, 0.3884, 0.2096], ["O", 0.5273, 0.4153, 0.1596], ["B", 0.5505, 0.3844, 0.2637], ["B", 0.6522, 0.0487, 0.4584], ["O", 0.3256, 0.0926, 0.2554], ["B", 0.8328, 0.9912, 0.51], ["B", 0.9987, 0.2104, 0.7242], ["B", 0.7748, 0.5568, 0.2297], ["O", 0.0321, 0.2643, 0.8156], ["B", 0.2844, 0.4257, 0.5437], ["O", 0.7554, 0.9463, 0.9667], ["O", 0.9247, 0.888, 0.0349], ["O", 0.8893, 0.9382, 0.7648], ["Al", 0.8678, 0.3598, 0.149], ["O", 0.0144, 0.7083, 0.3281], ["O", 0.1108, 0.403, 0.9223], ["O", 0.3639, 0.3401, 0.0949], ["O", 0.6016, 0.0179, 0.8765], ["B", 0.393, 0.6829, 0.8532], ["O", 0.1369, 0.1359, 0.2744], ["B", 0.5534, 0.3278, 0.8337], ["B", 0.7261, 0.3253, 0.7467], ["B", 0.6835, 0.0302, 0.9485], ["B", 0.03, 0.5262, 0.5153], ["B", 0.4287, 0.3067, 0.58], ["Al", 0.582, 0.437, 0.4757], ["Al", 0.0519, 0.9537, 0.5251], ["O", 0.95, 0.4999, 0.7916], ["O", 0.3152, 0.2093, 0.9561], ["O", 0.2532, 0.4617, 0.4425], ["B", 0.7444, 0.6023, 0.4404], ["O", 0.0532, 0.8191, 0.4852], ["O", 0.0162, 0.7548, 0.1444], ["O", 0.4126, 0.5171, 0.0407], ["O", 0.7831, 0.6282, 0.1445], ["O", 0.7623, 0.6046, 0.3314], ["B", 0.7872, 0.1476, 0.0648], ["O", 0.022, 0.2435, 0.6223], ["O", 0.7812, 0.4489, 0.2144], ["O", 0.3202, 0.32, 0.5536], ["O", 0.7842, 0.368, 0.8269], ["B", 0.914, 0.0234, 0.7009], ["Al", 0.9741, 0.3397, 0.5379], ["B", 0.7632, 0.3098, 0.5294], ["O", 0.4393, 0.5985, 0.7988], ["O", 0.169, 0.3793, 0.7428], ["O", 0.6276, 0.2773, 0.7693], ["O", 0.2165, 0.9955, 0.3815], ["B", 0.6376, 0.2395, 0.3738], ["O", 0.7416, 0.0488, 0.5267], ["O", 0.8413, 0.6072, 0.6719], ["B", 0.1634, 0.4319, 0.3885], ["O", 0.8036, 0.2449, 0.1083], ["B", 0.0372, 0.7256, 0.435], ["O", 0.7142, 0.9116, 0.3036], ["O", 0.6382, 0.8055, 0.1614], ["B", 0.6261, 0.8681, 0.25], ["O", 0.6642, 0.3068, 0.4664], ["O", 0.9808, 0.3514, 0.2346], ["O", 0.6964, 0.1274, 0.0009], ["B", 0.745, 0.6223, 0.0377], ["O", 0.3408, 0.7599, 0.7929], ["B", 0.8963, 0.8303, 0.7334], ["O", 0.1319, 0.8691, 0.819], ["O", 0.9352, 0.1203, 0.7451], ["B", 0.451, 0.146, 0.6986], ["O", 0.5386, 0.4382, 0.8237], ["O", 0.9372, 0.406, 0.0154], ["B", 0.9187, 0.534, 0.6957], ["O", 0.8553, 0.3102, 0.4715], ["O", 0.4559, 0.907, 0.8271], ["O", 0.6795, 0.5343, 0.4969], ["O", 0.3769, 0.1796, 0.7771], ["O", 0.4945, 0.395, 0.5761], ["O", 0.288, 0.9335, 0.7313], ["O", 0.1102, 0.4179, 0.107], ["O", 0.4895, 0.2713, 0.9046], ["O", 0.6009, 0.2838, 0.2813], ["B", 0.2329, 0.145, 0.2175], ["B", 0.103, 0.3494, 0.8264], ["O", 0.9177, 0.0022, 0.5858], ["B", 0.9948, 0.8044, 0.0465], ["B", 0.3939, 0.221, 0.8789], ["O", 0.4022, 0.9882, 0.4008], ["Al", 0.8607, 0.4618, 0.8978], ["O", 0.4648, 0.2041, 0.6048], ["O", 0.2729, 0.4904, 0.632], ["O", 0.0452, 0.0561, 0.427], ["B", 0.8232, 0.6941, 0.6046], ["O", 0.7974, 0.6856, 0.4979], ["O", 0.6517, 0.6809, 0.0169], ["B", 0.5931, 0.7231, 0.1021], ["O", 0.0629, 0.4326, 0.4542], ["B", 0.0514, 0.4074, 0.0149], ["O", 0.9692, 0.7663, 0.7849]]}, "structure_after_r2scan": {"lattice_angstrom": [[13.552, 0.083, -0.32], [0.083, 12.245, -0.111], [-0.32, -0.111, 11.497]], "sites_fractional": [["B", 0.356, 0.0264, 0.3781], ["O", 0.121, 0.9657, 0.6507], ["O", 0.3468, 0.444, 0.832], ["B", 0.182, 0.9239, 0.7346], ["B", 0.5301, 0.9624, 0.3996], ["B", 0.4484, 0.4444, 0.0934], ["O", 0.884, 0.9582, 0.3851], ["O", 0.1337, 0.3646, 0.3234], ["B", 0.9348, 0.7589, 0.2286], ["O", 0.8428, 0.8056, 0.6366], ["O", 0.6783, 0.1383, 0.3712], ["B", 0.4348, 0.4995, 0.8209], ["O", 0.8066, 0.5483, 0.9995], ["O", 0.4271, 0.7204, 0.968], ["B", 0.1815, 0.0609, 0.3692], ["O", 0.5503, 0.907, 0.2978], ["O", 1.0, 0.64, 0.5126], ["O", 0.8418, 0.0098, 0.0512], ["B", 0.2702, 0.4487, 0.7508], ["O", 0.5331, 0.4446, 0.3403], ["O", 0.0432, 0.7974, 0.9584], ["O", 0.8556, 0.8284, 0.2344], ["B", 0.4624, 0.648, 0.05], ["O", 0.2914, 0.2179, 0.1506], ["O", 0.7595, 0.3262, 0.6567], ["B", 0.8207, 0.9041, 0.3075], ["O", 0.4739, 0.0755, 0.6868], ["B", 0.0594, 0.8183, 0.8454], ["O", 0.9273, 0.4845, 0.5966], ["O", 0.5278, 0.6868, 0.1346], ["B", 0.5047, 0.013, 0.7798], ["O", 0.6039, 0.9993, 0.4756], ["B", 0.8137, 0.9218, 0.9821], ["B", 0.3354, 0.2728, 0.0675], ["B", 0.3588, 0.8865, 0.7835], ["B", 0.0677, 0.3262, 0.2345], ["O", 0.5402, 0.4153, 0.1376], ["B", 0.5623, 0.3846, 0.2498], ["B", 0.6855, 0.0544, 0.4494], ["O", 0.3675, 0.0998, 0.2903], ["B", 0.8611, 0.008, 0.4865], ["B", 0.0187, 0.2239, 0.7143], ["B", 0.7798, 0.5063, 0.26], ["O", 0.0673, 0.2663, 0.8104], ["B", 0.2589, 0.4461, 0.5417], ["O", 0.7286, 0.9258, 0.9116], ["O", 0.8715, 0.8301, 0.9789], ["O", 0.9065, 0.9547, 0.7503], ["Al", 0.879, 0.3096, 0.156], ["O", 0.9719, 0.7026, 0.3232], ["O", 0.0945, 0.413, 0.9389], ["O", 0.3733, 0.3727, 0.0929], ["O", 0.5946, 0.0325, 0.8314], ["B", 0.4032, 0.701, 0.8526], ["O", 0.1932, 0.134, 0.2813], ["B", 0.5442, 0.3359, 0.8288], ["B", 0.7149, 0.3271, 0.765], ["B", 0.6738, 0.0216, 0.9065], ["B", 0.9808, 0.5358, 0.513], ["B", 0.4001, 0.3227, 0.5432], ["Al", 0.5714, 0.4328, 0.4845], ["Al", 0.0643, 0.9535, 0.5147], ["O", 0.9209, 0.4782, 0.8015], ["O", 0.3304, 0.2278, 0.957], ["O", 0.1736, 0.4848, 0.485], ["B", 0.7299, 0.5742, 0.4703], ["O", 0.043, 0.8201, 0.474], ["O", 0.9755, 0.7397, 0.1252], ["O", 0.4271, 0.5443, 0.0455], ["O", 0.7539, 0.5943, 0.1922], ["O", 0.7714, 0.5196, 0.3794], ["B", 0.7889, 0.1084, 0.0445], ["O", 0.0192, 0.2683, 0.6074], ["O", 0.8091, 0.4102, 0.2166], ["O", 0.3084, 0.3592, 0.4986], ["O", 0.7668, 0.3551, 0.8617], ["B", 0.9387, 0.0377, 0.6882], ["Al", 0.9411, 0.3451, 0.5239], ["B", 0.7493, 0.3081, 0.5405], ["O", 0.4324, 0.6075, 0.7988], ["O", 0.1806, 0.4033, 0.7644], ["O", 0.6189, 0.2949, 0.7658], ["O", 0.2643, 0.0055, 0.4158], ["B", 0.6507, 0.2434, 0.3669], ["O", 0.7724, 0.0435, 0.5183], ["O", 0.8394, 0.6238, 0.6993], ["B", 0.1118, 0.4304, 0.4104], ["O", 0.8205, 0.1965, 0.1035], ["B", 0.0063, 0.727, 0.434], ["O", 0.7226, 0.9303, 0.3122], ["O", 0.655, 0.8193, 0.1619], ["B", 0.6402, 0.8833, 0.2558], ["O", 0.6558, 0.3065, 0.4755], ["O", 0.9794, 0.288, 0.256], ["O", 0.7029, 0.1103, 0.9739], ["B", 0.7474, 0.6014, 0.0705], ["O", 0.3503, 0.7761, 0.789], ["B", 0.9118, 0.8449, 0.717], ["O", 0.1471, 0.8627, 0.8231], ["O", 0.9636, 0.1331, 0.7375], ["B", 0.4161, 0.1648, 0.67], ["O", 0.5235, 0.4459, 0.8242], ["O", 0.94, 0.3718, 0.027], ["B", 0.8936, 0.5316, 0.7075], ["O", 0.829, 0.2966, 0.4763], ["O", 0.4486, 0.9306, 0.8174], ["O", 0.6549, 0.533, 0.5271], ["O", 0.3616, 0.2106, 0.7574], ["O", 0.4753, 0.392, 0.563], ["O", 0.2813, 0.9478, 0.7406], ["O", 0.0988, 0.3461, 0.125], ["O", 0.4883, 0.2695, 0.8919], ["O", 0.6159, 0.2876, 0.267], ["B", 0.285, 0.1514, 0.2404], ["B", 0.1157, 0.3617, 0.8373], ["O", 0.944, 0.018, 0.5641], ["B", 0.9607, 0.7911, 0.0204], ["B", 0.3926, 0.2385, 0.8692], ["O", 0.435, 0.9738, 0.4284], ["Al", 0.8547, 0.4426, 0.9217], ["O", 0.4104, 0.2124, 0.5632], ["O", 0.2861, 0.4944, 0.6457], ["O", 0.093, 0.0422, 0.409], ["B", 0.8177, 0.6988, 0.6138], ["O", 0.7741, 0.6716, 0.5092], ["O", 0.6741, 0.6723, 0.0305], ["B", 0.6179, 0.7262, 0.1097], ["O", 0.0087, 0.448, 0.4377], ["B", 0.0434, 0.3747, 0.0288], ["O", 0.9897, 0.7856, 0.7592]]}, "run_times": ["r²SCAN and HSE06 on the channel in our DFT code, 2 runs (3 to 12 atoms): 22 to 28 s each on 16 vCPUs (AMD EPYC, Intel Xeon).", "melt, quench and vibrations of the glass with PET-MAD, 6 runs (130 atoms): 1,109 to 1,446 s each on 4 vCPUs (Intel Xeon).", "r²SCAN relaxation of the glass in our DFT code, 6 runs (130 atoms): 233 to 2,054 s each on 16 vCPUs (AMD EPYC, Intel Xeon).", "levels of the glass in our DFT code, once with HSE06 and twice with dielectric-dependent PBE0, 6 runs (130 atoms): 219 to 491 s each on 16 vCPUs (AMD EPYC, Intel Xeon).", "melt and quench of the film with PET-MAD, 16 runs (157 atoms): 1,131 to 3,409 s each on 4 vCPUs (AMD EPYC, Intel Xeon).", "relaxation of the sheet on the film with PET-MAD and D3, 16 runs (193 atoms): 766 to 889 s each on 4 vCPUs (AMD EPYC).", "r²SCAN+rVV10 relaxation of the stack in our DFT code, 16 runs (193 atoms): 57 to 166 s each on 16 vCPUs (AMD EPYC, Intel Xeon)."]}